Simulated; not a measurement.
{"formula": "La2RhPd3As4", "space_group": "P-4m2", "property": "plasma frequency and Fermi velocity", "method": {"name": "r²SCAN", "program": "The DFT code and BoltzTraP2 26.3.1", "known_error": "In our tests on 28 metals, its plasma frequencies missed the measured ones by 13% in the median and were mostly too high, most of all in the magnets Fe and FeSn, at 1.7 and 2.6 times the measured."}, "notes": ["BoltzTraP2 interpolated the bands from 1680 irreducible k-points. The sums over the Fermi surface are at 300 K, without spin–orbit coupling. The plasma frequency is Drude's, unscreened. All electrons are taken to have one mean free path λ, which isn't calculated. Correlations that make electrons heavier are left out."], "structure": {"cell": {"a": 4.428, "c": 9.918}, "sites": [["La", "2g", 0, 0.5, 0.2501], ["Rh", "1a", 0, 0, 0], ["Pd", "1b", 0.5, 0.5, 0], ["Pd", "2g", 0, 0.5, 0.6208], ["As", "1c", 0.5, 0.5, 0.5], ["As", "1d", 0, 0, 0.5], ["As", "2g", 0, 0.5, 0.8715]], "relaxed_in": "r²SCAN", "starting_structure": "a calculated one from the Alexandria database"}, "values": {"plasma_frequency_eV": 3.5, "rms_fermi_velocity_1e5_m_per_s": 4.74, "resistivity_times_mean_free_path_1e-16_ohm_m2": 20.8, "lowest_plasma_frequency_eV": 2.59, "highest_plasma_frequency_eV": 3.87, "resistivity_times_mean_free_path_along_best_axis_1e-16_ohm_m2": 16.2, "resistivity_times_mean_free_path_along_worst_axis_1e-16_ohm_m2": 47.3}, "ground_state": {"method": "r²SCAN", "program": "dft", "energy_above_hull_meV_per_atom": 60, "magnetic_order": "none"}, "notes_on_the_results": {"notes": ["The plasma frequency is 3.87 eV in the ab plane and 2.59 along c, with a root mean square of 3.50. On their own k-mesh, these sums have 0.41 states per eV and atom at the Fermi level.", "The resistivity times λ is 16.2 × 10⁻¹⁶ Ω m² in the ab plane and 47.3 along c, with a harmonic mean of 20.8."]}, "run_times": {"this_property": ["r²SCAN single point with band energies (10 atoms, 256 k-points, bands at 50 k-points): 30 s on 4 vCPUs (AMD EPYC).", "r²SCAN single point with band energies, 9 runs (10 atoms, 256 k-points): from 14 s (bands at 126 k-points) to 51 s (bands at 320 k-points) on 16 vCPUs (AMD EPYC), summing to 5.3 min.", "BoltzTraP2, band interpolation and Boltzmann transport, 5 runs (10 atoms, 6 bands): from 3 s (50 irreducible k-points) to 29 s (1,680 irreducible k-points) on 4 vCPUs (AMD EPYC), summing to 51 s.", "Together these used 90 vCPU-minutes."]}}